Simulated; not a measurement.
{"formula": "Sr2CoOsO6", "space_group": "P-1", "property": "electric field gradients and quadrupole couplings", "method": {"name": "r²SCAN+U (U = 2.3 eV on Co)", "program": "dft", "known_error": "These runs use the DFT code's usual PAW data, as the ground state did."}, "notes": ["The gradients are for atoms at rest. Vzz is the tensor's principal value of largest size. A coupling is the size of eQVzz/h, for the isotope's tabulated quadrupole moment Q (Stone, IAEA, INDC(NDS)-0833, 2021). A site's number counts its element's sites in the structure's order.", "Spin–orbit coupling is left out, which can move the gradients at and beside Os. In our tests it moved some heavy elements' by next to nothing, and Bi's in Bi₂Se₃ by over half.", "We haven't compared a gradient at Os with measurement, so the known error doesn't cover it.", "The gradients are those of the magnetic state, whose order, uneven filling of the orbitals or slight distortion can give a site a gradient or an asymmetry that the structure's symmetry forbids. Where it makes a site's atoms differ, the largest is given. An NQR line leaves out the hyperfine field of that order, which would split it.", "The gradient at Os depends on how its open d shell is filled, which spin–orbit coupling, left out here, can change. In our tests on four salts of Fe with nearly degenerate d orbitals, the splittings were mostly 1.6 to 3 times too large.", "The remaining notes are on the crystal's structure and ground state.", "The ground state's two gaps alone don't show whether spin–orbit coupling has inverted the bands.", "The magnetic orders were compared without spin–orbit coupling, which is strong on Os, and can change which is lowest.", "r²SCAN+U can choose the wrong magnetic order, or give one to a crystal that really has none.", "With a U, an order of the d orbitals can distort a crystal far more than it really does."], "caution": "Some of these results are doubtful; see the notes after them.", "structure": {"cell": {"a": 5.495, "b": 5.542, "c": 5.587, "alpha": 119.35, "beta": 119.03, "gamma": 90.2}, "sites": [["Sr", "2i", 0.2507, 0.7473, 0.5005], ["Co", "1a", 0, 0, 0], ["Os", "1e", 0.5, 0.5, 0], ["O", "2i", 0.2122, 0.2865, 0.9806], ["O", "2i", 0.2539, 0.2875, 0.5179], ["O", "2i", 0.314, 0.7949, 0.038]], "relaxed_in": "r²SCAN+U (U = 2.3 eV on Co)", "starting_structure": "a calculated one from the Materials Project"}, "values": {"sites": {"Sr": {"Vzz_1e21_V_per_m2": -2.27, "asymmetry": 0.94, "isotope": "87Sr", "quadrupole_coupling_size_MHz": 16.7, "highest_NQR_line_MHz": 2.58}, "Co": {"Vzz_1e21_V_per_m2": 9.18, "asymmetry": 0.31, "isotope": "59Co", "quadrupole_coupling_size_MHz": 93.2, "highest_NQR_line_MHz": 19.8}, "Os": {"Vzz_1e21_V_per_m2": -21.4, "asymmetry": 0.35, "Vzz_axis": "at 88° to its shortest bond (to O)", "isotope": "189Os", "quadrupole_coupling_size_MHz": 445, "highest_NQR_line_MHz": 227}, "O1": {"Vzz_1e21_V_per_m2": 5.3, "asymmetry": 0.89, "isotope": "17O", "quadrupole_coupling_size_MHz": 3.28, "highest_NQR_line_MHz": 0.883}, "O2": {"Vzz_1e21_V_per_m2": 7.51, "asymmetry": 0.12, "isotope": "17O", "quadrupole_coupling_size_MHz": 4.65, "highest_NQR_line_MHz": 1.39}, "O3": {"Vzz_1e21_V_per_m2": 5.77, "asymmetry": 0.65, "isotope": "17O", "quadrupole_coupling_size_MHz": 3.57, "highest_NQR_line_MHz": 1.0}}}, "ground_state": {"method": "r²SCAN+U", "program": "dft", "energy_above_hull_meV_per_atom": 0, "magnetic_order": "antiferromagnetic"}, "notes_on_the_results": {"notes": ["By Löwdin's projections in the DFT code, Os's d orbitals hold 5.62 electrons, and dxy + dx²−y² − (dxz + dyz)/2 − dz² is −0.32, with z along the axis of Vzz. These counts move charge from anions to cations, so they compare only between sites with like neighbours, and to about 0.03 electron. A positive imbalance makes Vzz more positive, but uneven p orbitals, which aren't counted, often outweigh it.", "At Sr, Co, O1, O2 and O3, a coarser mesh of k-points may change the gradient by up to a quarter, or by 0.04 × 10²¹ V/m² where it is small.", "Where the asymmetry is near 1, Vzz's sign and axis say little.", "The remaining notes are on the crystal's structure and ground state.", "The crystal's relaxation began in space group I4/m with 10 atoms in the primitive cell, and didn't keep that symmetry.", "The electrons with a U may settle in several states, and this is the lowest that a search found in this cell.", "The crystal comes out as a metal with its U, which suits insulators: a U favours moments, and an order of charges or orbitals that would open a gap can be missed."]}, "run_times": {"this_property": ["r²SCAN+U single point with electric field gradients (20 atoms, 768 k-points, spin-polarised): 2.4 min on 16 vCPUs (Intel Xeon).", "r²SCAN+U single point with electric field gradients on a coarser k-mesh as a check (20 atoms, 360 k-points, spin-polarised): 2.6 min on 16 vCPUs (Intel Xeon).", "r²SCAN+U single point (20 atoms, 450 k-points, spin-polarised): 3.4 min on 16 vCPUs (AMD EPYC).", "Together these used 2.3 vCPU-hours."]}}